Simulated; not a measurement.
{"formula": "Zn2SnO4", "space_group": "P4_122", "property": "surface energy and band edges", "of": {"face": "(0 0 1)", "termination": "half a plane of Zn, with ZnSnO4 at 1.08 Å beneath it as cut"}, "method": {"name": "r²SCAN on a slab, with HSE06 for the band edges that are marked so", "program": "dft", "known_error": "In our tests on ten faces, ionisation energies were on average 0.4 eV off in HSE06 and 0.8 in r²SCAN, and up to 1.1 and 1.7 too low (MgO), and seven faces' affinities 0.3 and 0.4 eV off on average, and up to 0.9 and 1.2; the surface energy is untested."}, "notes": ["The band edges are the crystal's own, and leave out the face's states in the gap.", "The cut leaves half of one plane on each side, and a face that ends in a whole plane can have very different values.", "The cut breaks 10.6 Zn–O (1.97 to 2.11 Å) and 5.3 Sn–O (2.08 Å) bonds per nm², for the two new faces together.", "The slab is bare and stoichiometric. A learned potential (PET-OMat) chose its cut and starting positions, from which r²SCAN relaxed it, with its middle held. A reconstruction may have been missed.", "The values leave out spin–orbit coupling.", "The remaining notes are on the crystal's structure and ground state.", "The gap of an oxide of Zn, Cd, In or tetravalent Sn in r²SCAN is often half the real one."], "structure": {"cell": {"a": 6.133, "c": 8.616}, "sites": [["Zn", "4a", 0, 0.2248, 0], ["Zn", "4c", 0.2539, 0.2539, 0.375], ["Sn", "4b", 0.5, 0.2339, 0], ["O", "8d", 0.0103, 0.2553, 0.756], ["O", "8d", 0.2574, 0.4775, 0.9901]], "relaxed_in": "r²SCAN", "starting_structure": "a calculated one from the Alexandria database", "slab": {"atoms": 168, "thickness_A": 25.8, "surface_cell": {"a": 8.67, "b": 8.67, "gamma": 90.0}}}, "values": {"surface_energy_J_per_m2": 1.22, "ionisation_energy_eV": 6.49, "electron_affinity_eV": 4.48, "ionisation_energy_hse06_eV": 7.35, "electron_affinity_hse06_eV": 4.08, "gap_at_face_eV": 1.57, "filled_surface_states_above_valence_top_eV": 0.45, "tensile_surface_stress_averaged_over_directions_N_per_m": 0.7, "outer_atoms_move_out_from_slab_middle_A": {"Zn": -0.71}}, "measured": ["Measured on Zn2SnO4 (Fd-3m): electron affinity 4.33 eV.", "Measured on Zn2SnO4 (Fd-3m): electron affinity 4.1 eV.", "Measured on Zn2SnO4 (Fd-3m): ionisation energy 7.94 eV."], "ground_state": {"method": "r²SCAN", "program": "dft", "energy_above_hull_meV_per_atom": 8, "magnetic_order": "none"}, "run_times": {"this_property": ["The learned potential PET-OMat, first guess at the structure, which DFT may not use (28 atoms): 11 s on 4 vCPUs (AMD EPYC).", "The learned potential PET-OMat, screening and relaxations of candidate slabs, 4 runs: from 89 s (at most 128 atoms, 1 face) to 5.8 min (at most 128 atoms, 11 faces) on 16 vCPUs, summing to 12 min.", "r²SCAN relaxation in a fixed cell, 6 runs (cell with vacuum): from 60 s (56 atoms, 6 k-points, 4 steps) to 9.7 min (84 atoms, 6 k-points, 6 steps) on 16 vCPUs, summing to 35 min.", "r²SCAN single point, 8 runs (cell with vacuum): from 26 s (84 atoms, 4 k-points) to 7.3 min (168 atoms, 9 k-points) on 16 vCPUs, summing to 20 min.", "r²SCAN single point, 4 runs: from 18 s (28 atoms, 54 k-points) to 54 s (56 atoms, 4 k-points, cell with vacuum) on 4 vCPUs (AMD EPYC), summing to 2.2 min.", "r²SCAN single point with band energies, 3 runs (bands at 16 k-points, cell with vacuum): from 3.6 min (84 atoms, 12 k-points) to 52 min (168 atoms, 9 k-points) on 16 vCPUs, summing to 68 min.", "r²SCAN single point with band energies (28 atoms, 32 k-points, bands at 1 k-point): 15 s on 4 vCPUs (AMD EPYC).", "HSE06 single point with band energies (28 atoms, 32 k-points, bands at 2 k-points): 1.9 min on 16 vCPUs (AMD EPYC).", "HSE06 single point, 2 runs (4 k-points, cell with vacuum): 4.7 min (56 atoms) and 74 min (84 atoms) on 16 vCPUs (AMD EPYC).", "HSE06 single point (112 atoms, 4 k-points, cell with vacuum): 53 min on 32 vCPUs (Intel Xeon).", "Together these used 86 vCPU-hours.", "These runs were for 3 cuts of its faces together."]}}